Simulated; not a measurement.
{"formula": "CaAu2Sn", "space_group": "Fm-3m", "property": "orbital make-up of the electronic states", "method": {"name": "r²SCAN, with Löwdin's projections of the states", "program": "our DFT code", "known_error": "In our tests on 61 crystals, our DFT code and VASP agreed within 0.05 eV on a centre and 1 point on a share nine times in ten, but another choice of orbitals often changes a share by 10 to 60% of itself, and typically moves a centre by 0.1 eV, or by 0.3 for an early metal's d and 0.7 for a metal's p."}, "notes": ["Our DFT code projects the states on free atoms' orbitals, made orthogonal by Löwdin's method, and our own script averages over energy, so counts and shares are approximate.", "A shell's centre is the mean energy of the middle 80% of its filled states, over all its element's atoms, and its marks are the means around their 10% and 90% points. Its count includes its share of the bonds, so a formally empty shell has one too.", "Energies are from the Fermi level, and states are counted down to −12 eV, or −17 for Sn 5s and Sn 5p. A shell may have gaps between its marks, so its centre is a mean and needn't be a level. Weight in a distant band can pull a mark far out, and the centre too.", "Densities of states are of both spins, and are converged to about 5%, except beside narrow peaks and in dips. Those at the Fermi level are averaged over about 0.1 eV, so beside a steep edge they take in its tail.", "The rest of the states lies in shells that aren't named, such as most elements' outer s, or in no orbital, as between the atoms. Most metals' empty p shells aren't projected on, so their neighbours' counts and shares take in part of that weight.", "The empty d shell of Ca is projected on for the shares, and not for the counts.", "The d shell of Ca is wide enough to take in part of the neighbours' states, so its weight at the Fermi level can be too high.", "These states are calculated without spin–orbit coupling, which would split Au 5d and Sn 5p."], "values": {"filled_shells": {"Au 5d": {"electrons_per_atom": 9.8, "centre_eV": -4.59, "lower_mark_eV": -5.5, "upper_mark_eV": -3.5}, "Sn 5s": {"electrons_per_atom": 1.7, "centre_eV": -7.22, "lower_mark_eV": -9.1, "upper_mark_eV": -1.8}, "Sn 5p": {"electrons_per_atom": 3.2, "centre_eV": -3.17, "lower_mark_eV": -6.0, "upper_mark_eV": -0.4}}, "states_at_the_fermi_level_per_eV_per_atom": 0.34, "mean_states_per_eV_per_atom_in_ranges_from_the_fermi_level": {"−1.5 to 0 eV": 0.35, "−0.3 to 0 eV": 0.36, "0 to 0.3 eV": 0.3, "0 to 1.5 eV": 0.33}, "shares_at_the_fermi_level_percent": {"Sn 5p": 43, "Ca 3d": 25, "Au 5d": 12, "Sn 5s": 2, "the rest": 19}, "states_at_the_fermi_level_per_eV_per_atom_of_its_element": {"Ca 3d": 0.34, "Au 5d": 0.079, "Sn 5s": 0.023, "Sn 5p": 0.58}}, "structure": {"cell": {"a": 7.016}, "sites": [["Ca", "4a", 0, 0, 0], ["Au", "8c", 0.25, 0.25, 0.25], ["Sn", "4b", 0.5, 0.5, 0.5]], "relaxed_in": "r²SCAN", "starting_structure": "a calculated one from the Open Quantum Materials Database"}, "ground_state": {"method": "r²SCAN", "program": "our DFT code", "energy_above_hull_meV_per_atom": 52, "magnetic_order": "none"}, "notes_on_the_results": {"notes": ["Within 1.5 eV of the Fermi level the density of states, per eV and atom and averaged over about 0.1 eV, is highest (0.46) at +0.95 eV. Within 1.5 eV of the Fermi level it is lowest (0.16) at the upper end of that range.", "The remaining notes are on the crystal's structure and ground state.", "Another structure of this formula, one from Alexandria in space group P6_3/mmc, lies 32 meV per atom below the crystal."]}, "run_times": {"this_property": ["Our DFT code, r²SCAN single point with density of states, 2 runs (4 atoms, 9×9×9 k-mesh, 16×16×16 k-mesh for the density of states): 11 to 14 s each on 4 vCPUs (AMD EPYC).", "Of these, the runs added for the analysis of the shells (methods run: r²SCAN) used 44 vCPU-seconds.", "Of these, the runs added for the analysis of the Fermi level (methods run: r²SCAN) used 56 vCPU-seconds.", "A calculation may also rest on runs that weren't added for it."]}}